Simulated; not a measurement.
{"formula": "K3TeF7", "space_group": "Cm", "property": "spin–orbit splittings at the band edges", "method": {"name": "r²SCAN with spin–orbit coupling", "program": "dft", "known_error": "In our tests on 11 semiconductors with no atom heavier than tellurium, r²SCAN's split-off energies were typically 5% under the measured ones (in Carrier and Wei, arXiv:cond-mat/0403409), while its gaps are usually too narrow, and its spin splittings have had only one test against measurement (Sakano et al., arXiv:1205.3005)."}, "notes": ["The bands, and so the gap, were made self-consistent with spin–orbit coupling, with no atom moved.", "Coordinates of k are in the reciprocal axes of the conventional cell.", "The remaining notes are on the crystal's structure and ground state.", "The gap of a halide in r²SCAN is typically 25 to 35% too narrow, by our tests.", "With spin–orbit coupling a gap in r²SCAN is usually too narrow, so it needn't be nearer the real one than the gap without."], "structure": {"cell": {"a": 8.548, "b": 8.496, "c": 6.839, "beta": 124.13}, "sites": [["K", "2a", 0, 0, 0], ["K", "4b", 0.0129, 0.2632, 0.5368], ["Te", "2a", 0.4602, 0, 1.0011], ["F", "2a", 0.1194, 0, 0.7353], ["F", "2a", 0.367, 0, 0.2435], ["F", "2a", 0.6432, 0, 0.9002], ["F", "4b", 0.1448, 0.3443, 0.2479], ["F", "4b", 0.3831, 0.2203, 0.8024]], "relaxed_in": "r²SCAN", "starting_structure": "a calculated one from the Alexandria database"}, "values": {"r²SCAN_gap_without_the_coupling_eV": 4.83, "r²SCAN_gap_with_the_coupling_eV": 4.63, "valence_top_at": "zone-boundary point k = (0, 1, 0)", "conduction_bottom_at": "near k = (0.11, 0, −0.49)", "valence_spin_splitting_meV": 0, "valence_spin_splitting_coefficient_α_eV_Å": "under 0.05", "conduction_spin_splitting_meV": 36, "conduction_spin_splitting_coefficient_α_eV_Å": 0.18}, "ground_state": {"method": "r²SCAN", "program": "dft", "energy_above_hull_meV_per_atom": 31, "magnetic_order": "none"}, "notes_on_the_results": {"notes": ["Without the coupling, the conduction edge at the zone-boundary point k = (0, 0, 0.5) has three levels within 858 meV. With it, the second pair of levels there lies 771 meV higher than the first, and the third 1.20 eV higher. The closest fit to one threefold level has a split-off energy of 708 meV. That doesn't count as a value, since levels so far apart may be unrelated, and fit by chance.", "Without the coupling, the valence edge isn't a threefold level that lies clear of the other bands, so it gets no split-off energy.", "Spins at the valence edge: the band's two branches lie within 1 meV of each other. Near the zone-boundary point k = (0, 1, 0) they have no splitting that is linear in k, or one with a coefficient under 0.05 eV Å. The fit gives about 0.008, which is too small to be resolved here.", "Spins at the conduction edge: the band's two branches lie 36 meV apart. The edge lies 0.108 Å⁻¹ from the zone-boundary point k = (0, 0, 0.5), where time reversal makes them meet, and 9.6 meV lower than the band there. Near that point they part by 2αk, with a linear coefficient α of 0.18 eV Å roughly along [2 0 3] and next to nothing across it. The spins keep mostly to one axis, along [0 1 0]. Their component along it makes up 99% of their squared length, with each direction of k weighted by its splitting squared. Rashba's pattern makes up 50% of the spins' squared length, with the same weights."]}, "run_times": {"this_property": ["r²SCAN+SOC single point with band energies (11 atoms, 45 k-points, with a search for the band edges over many further k-points): 31 s on 16 vCPUs (Intel Xeon)."]}}